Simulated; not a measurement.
{"formula": "La10OSe14", "space_group": "I4_1/acd", "property": "relaxed structure and ground state", "method": {"name": "RPBE", "program": "dft", "in_general": "The crystal is relaxed with density functional theory in a plane-wave PAW code, using RPBE, a GGA functional, with spin. DFT starts from a learned potential's guess (PET-MAD or PET-OMat) where that lies near the starting structure, and from the starting structure too where the guess goes far. A few collinear magnetic orders are tried wherever a moment survives, and the relaxation keeps the starting symmetry unless such an order lowers it. All this is at 0 K, for perfectly ordered crystals, without zero-point energy, spin–orbit coupling, a Hubbard U or long-range dispersion forces."}, "structure": {"origin_choice": 2, "cell": {"a": 16.172, "c": 21.424}, "sites": [["La", "16f", 0.1353, 0.3853, 0.125], ["La", "32g", 0.0063, 0.3792, 0.3095], ["La", "32g", 0.1278, 0.028, 0.047], ["O", "8a", 0, 0.25, 0.375], ["Se", "16e", 0.3513, 0, 0.25], ["Se", "32g", 0.0244, 0.1176, 0.503], ["Se", "32g", 0.0378, 0.0703, 0.1722], ["Se", "32g", 0.1556, 0.0731, 0.9065]], "relaxed_in": "RPBE", "starting_structure": "a measured one from the Crystallography Open Database", "before_relaxation": {"space_group": "I4_1/acd", "origin_choice": 2, "cell": {"a": 15.92, "c": 21.065}, "sites": [["La", "16f", 0.1333, 0.3833, 0.125], ["La", "32g", 0.0043, 0.3796, 0.3096], ["La", "32g", 0.13, 0.0269, 0.0472], ["O", "8a", 0, 0.25, 0.375], ["Se", "16e", 0.3552, 0, 0.25], ["Se", "32g", 0.0219, 0.1187, 0.5012], ["Se", "32g", 0.0391, 0.071, 0.1717], ["Se", "32g", 0.1578, 0.0705, 0.9073]]}}, "values": {"volume_Å3_per_atom": 28.01, "density_g_per_cm3": 5.95, "formation_energy_eV_per_atom": -2.065, "band_gap_eV": 1.64, "least_direct_gap_eV": 1.66, "magnetic_order": "none"}, "measured": ["The calculation began from the structure of COD 1508488 (Weber et al., Crystals, 2012, doi:10.3390/cryst2031136)."], "notes_on_the_results": {"notes": ["Relaxed La₁₀OSe₁₄: space group I4_1/acd, 100 atoms in the primitive cell, 28.01 Å³ per atom, 5.95 g/cm³", "Neighbours: La1 has 8 Se at 3.06 to 3.26 Å. La2 has 1 O at 2.52 Å and 7 Se at 2.97 to 3.61 Å [1 more Se at 4.18 Å]. La3 has 8 Se (7 at 3.01 to 3.17 and 1 at 3.71 Å) and 1 La at 3.98 Å [distorted LaSe₈ triangular dodecahedron]. O has 4 La at 2.52 Å. Se1 has 6 La (2 at 3.05, 2 at 3.26 and 2 at 3.28 Å). Se2 has 5 La (4 at 2.97 to 3.17 and 1 at 3.61 Å). Se3 has 5 La at 3.06 to 3.20 Å. Se4 has 6 La (5 at 3.08 to 3.28 and 1 at 3.71 Å).", "Formation energy: −2.065 eV per atom, from double hcp La (space group P6_3/mmc), O₂ molecules and trigonal Se (space group P3_121).", "Magnetism: no moments survive from a start with parallel spins.", "Band gap (RPBE): 1.64 eV, indirect, from Γ to a point near k = (0, 0, 0.6). At their nearest, the two edges' k-points lie 0.18 Å⁻¹ apart. The least direct gap is 1.66 eV, at Γ. Here k is in the reciprocal axes of the conventional cell."]}, "run_times": {"this_calculation": ["The learned potential PET-MAD, first guess at the structure, which DFT may not use (100 atoms): 20 s on 4 vCPUs (AMD EPYC).", "RPBE single point, 2 runs (100 atoms): 60 s (16 k-points) and 75 s (4 k-points, spin-polarised) on 16 vCPUs.", "RPBE relaxation (100 atoms, 4 k-points, 6 steps): 59 s on 16 vCPUs (AMD EPYC).", "RPBE single point with band energies, 2 runs (100 atoms, 4 k-points): 81 s (bands at 9 k-points) and 2.7 min (bands at 25 k-points) on 16 vCPUs (AMD EPYC).", "Together these used 2.0 vCPU-hours."]}}